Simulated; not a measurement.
{"formula": "CdO", "space_group": "P3m1", "property": "band gap", "method": {"name": "HSE06, without phonons or spin–orbit coupling, but for the values that name the coupling", "program": "dft", "known_error": "In our tests on 31 oxides and halides of Zn, Cd, Ga, In, Ge, Sn or Sb, HSE06's gap was nearly always narrower than the measured one, by 0.55 eV on average."}, "notes": ["The change that spin–orbit coupling makes to the gap is from HSE06 made self-consistent with it."], "structure": {"cell": {"a": 3.618, "c": 17.248}, "sites": [["Cd", "1a", 0, 0, 0], ["Cd", "1a", 0, 0, 0.3329], ["Cd", "1a", 0, 0, 0.6662], ["Cd", "1b", "1/3", "2/3", 0.1667], ["Cd", "1b", "1/3", "2/3", 0.4991], ["Cd", "1c", "2/3", "1/3", 0.8329], ["O", "1a", 0, 0, 0.2051], ["O", "1a", 0, 0, 0.5379], ["O", "1a", 0, 0, 0.8716], ["O", "1b", "1/3", "2/3", 0.0389], ["O", "1b", "1/3", "2/3", 0.3713], ["O", "1c", "2/3", "1/3", 0.7051]], "relaxed_in": "r²SCAN", "starting_structure": "a calculated one from the Alexandria database"}, "values": {"band_gap_eV": 1.05, "gap_type": "direct", "valence_top_at": "Γ", "conduction_bottom_at": "Γ", "least_direct_gap_eV": 1.05, "band_gap_with_spin_orbit_eV": 1.03, "least_direct_gap_with_spin_orbit_eV": 1.03}, "measured": ["Measured on CdO (phase not stated): band gap 0.84 eV (low-temperature data where available).", "Measured on CdO (Fm-3m): optical gap 2.1 eV (mostly optical gaps, may exceed electronic gap).", "Measured on CdO (Fm-3m): optical gap 2.3 eV (undoped).", "Measured on CdO (Fm-3m): smallest direct gap 2.26 eV (polycrystal, optical, degenerate n-type, annealed at 900 C, Burstein shifted, photocurrent spectroscopy).", "Measured on CdO (Fm-3m): smallest direct gap 2.26 eV (polycrystal, optical, degenerate n-type, annealed at 900 C, Burstein-shifted, photocurrent spectroscopy).", "Measured on CdO (Fm-3m): smallest direct gap 2.29 eV (polycrystal, optical, degenerate n-type, annealed at 1000 C, Burstein shifted, photocurrent spectroscopy)."], "ground_state": {"method": "r²SCAN", "program": "dft", "energy_above_hull_meV_per_atom": 84, "band_gap_eV": 0.12, "magnetic_order": "none"}, "notes_on_the_results": {"notes": ["The remaining notes are on the crystal's structure and ground state.", "The crystal lies 84 meV per atom above another structure of this formula, a measured one (COD 9006671) in space group Fm-3m."]}, "run_times": {"this_property": ["HSE06 single point with band energies (12 atoms, 144 k-points, bands at 1 k-point): 64 s on 16 vCPUs (AMD EPYC).", "r²SCAN+SOC single point with band energies (12 atoms, 98 k-points, with a search for the band edges over many further k-points): 19 s on 16 vCPUs (AMD EPYC).", "HSE06+SOC single point (12 atoms, 144 k-points): 2.8 min on 32 vCPUs (AMD EPYC).", "Together these used 1.9 vCPU-hours."]}}